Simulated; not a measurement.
{"formula": "Cu3N", "space_group": "Pm-3m", "property": "the optical frequencies, with the atoms that move in each", "method": {"name": "lattice dynamics at Γ, starting from the crystal as relaxed in OFR2", "program": "VASP 6.6.1", "run_in": "OFR2", "as_run": ["VASP calculated the vibrations at Γ from displacements in OFR2, for the relaxed crystal."], "in_general": "The harmonic frequencies at the zone centre of the primitive cell are calculated in the ground state's own method and magnetic order, for a metal or an insulator. They leave out the longitudinal shift, anharmonicity and the rest of the zone, so they can't show that a crystal is stable. Against 15 or more crystals' measurements, r²SCAN's and HSE06's highest frequency was typically 2 or 3% off, more if soft. Our DFT code gives the force constants, or VASP the forces on displaced atoms, from which our own scripts take them. The scripts impose the crystal's symmetry and the acoustic sum rule, and find the modes."}, "notes": ["VASP calculated the vibrations at Γ from displacements in OFR2, for the relaxed crystal."], "values": {"lowest_optical_vibration_at_Γ_in_cm⁻¹": 89, "highest_vibration_at_Γ_without_the_longitudinal_shift_in_cm⁻¹": 664}, "structure": {"cell": {"a": 3.776}, "sites": [["Cu", "3c", 0, 0.5, 0.5], ["N", "1b", 0.5, 0.5, 0.5]], "relaxed_in": "OFR2", "starting_structure": "a measured one from the Crystallography Open Database"}, "notes_on_the_results": {"notes": ["Optical vibrations at Γ in cm⁻¹, each with the element that has the largest share of its kinetic energy: 89 (×3, 100% Cu), 152 (×3, 89% Cu), 664 (×3, 82% N). In a polar crystal these are the transverse frequencies.", "Each element's frequency in cm⁻¹, if one of its atoms moved in every primitive cell, all in step, with the other atoms held, as a root mean square over sites and directions: Cu 191 and N 603. That leaves out the forces between an atom and its own copies, the nearest 3.8 Å away, so an atom that moved alone could be far faster. The root mean square of all the frequencies at Γ, with the three acoustic ones as zero, is 343 cm⁻¹."]}, "run_times": {"this_calculation": ["VASP, OFR2 forces in one displaced cell for Γ phonons, 6 runs (4 atoms, 686 k-points): 65 s to 2.2 min each on 16 vCPUs, summing to 9.9 min."]}}